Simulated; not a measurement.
{"formula": "ThP7", "space_group": "P2_12_12_1", "property": "electric field gradients and quadrupole couplings", "method": {"name": "r²SCAN", "program": "dft", "known_error": "In our tests on 74 crystals, 83 quadrupole couplings of various elements lay typically 10% from the measured ones, and within 25% four times in five, though small ones can be far off."}, "notes": ["The gradients are for atoms at rest. Vzz is the tensor's principal value of largest size. A coupling is the size of eQVzz/h, for the isotope's tabulated quadrupole moment Q (Stone, IAEA, INDC(NDS)-0833, 2021). A site's number counts its element's sites in the structure's order.", "Spin–orbit coupling is left out, which can move the gradients at and beside Th. In our tests it moved some heavy elements' by next to nothing, and Bi's in Bi₂Se₃ by over half.", "We haven't compared a gradient at Th with measurement, so the known error doesn't cover it."], "values": {"sites": {"Th": {"Vzz_1e21_V_per_m2": 14.5, "asymmetry": 0.55, "Vzz_axis": "towards a neighbouring P", "isotope": "229Th", "quadrupole_coupling_size_MHz": 1089, "highest_NQR_line_MHz": 310}, "P1": {"Vzz_1e21_V_per_m2": 5.28, "asymmetry": 0.51}, "P2": {"Vzz_1e21_V_per_m2": -6.15, "asymmetry": 0.2}, "P3": {"Vzz_1e21_V_per_m2": -10.8, "asymmetry": 0.66}, "P4": {"Vzz_1e21_V_per_m2": -11.1, "asymmetry": 0.61}, "P5": {"Vzz_1e21_V_per_m2": -10.9, "asymmetry": 0.59}, "P6": {"Vzz_1e21_V_per_m2": -7.25, "asymmetry": 0.1}, "P7": {"Vzz_1e21_V_per_m2": 4.7, "asymmetry": 0.72}}}, "structure": {"cell": {"a": 5.678, "b": 10.26, "c": 10.45}, "sites": [["Th", "4a", 0.1367, 0.0124, 0.3305], ["P", "4a", 0.0107, 0.7573, 0.4995], ["P", "4a", 0.0482, 0.766, 0.7135], ["P", "4a", 0.0545, 0.0516, 0.0505], ["P", "4a", 0.1371, 0.5588, 0.7414], ["P", "4a", 0.1812, 0.7472, 0.2042], ["P", "4a", 0.2089, 0.5514, 0.9488], ["P", "4a", 0.2317, 0.2421, 0.5006]], "relaxed_in": "r²SCAN", "starting_structure": "a calculated one from the Materials Project"}, "ground_state": {"method": "r²SCAN", "program": "dft", "energy_above_hull_meV_per_atom": 16, "magnetic_order": "none"}, "notes_on_the_results": {"notes": ["At P1, P2, P3, P4, P5, P6 and P7, a coarser mesh of k-points may change the gradient by up to a quarter, or by 0.04 × 10²¹ V/m² where it is small."]}, "run_times": {"this_property": ["r²SCAN single point with electric field gradients, 2 runs (32 atoms): 22 s (90 k-points) and 32 s (168 k-points) on 16 vCPUs (AMD EPYC)."]}}